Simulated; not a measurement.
{"formula": "CsGdMnO3", "space_group": "Cmcm", "property": "electric field gradients and quadrupole couplings", "method": {"name": "r²SCAN+U (U = 1.7 eV on Mn)", "program": "dft", "known_error": "In our tests on 74 crystals, none a known magnet or with a U, 83 quadrupole couplings lay typically 10% from the measured ones, but small ones can be far off, and in four salts with nearly degenerate d orbitals Fe's Mössbauer splittings were mostly 1.6 to 3 times too large."}, "notes": ["The gradients are for atoms at rest. Vzz is the tensor's principal value of largest size. A coupling is the size of eQVzz/h, for the isotope's tabulated quadrupole moment Q (Stone, IAEA, INDC(NDS)-0833, 2021). A site's number counts its element's sites in the structure's order.", "Spin–orbit coupling is left out, which can move the gradients at and beside Gd. In our tests it moved some heavy elements' by next to nothing, and Bi's in Bi₂Se₃ by over half.", "The gradient at Gd is less sure than the known error says: in our tests on three metals, Gd's was 0.4 to 1.6 times the measured one.", "The gradients are those of the magnetic state, whose order, uneven filling of the orbitals or slight distortion can give a site a gradient or an asymmetry that the structure's symmetry forbids. Where it makes a site's atoms differ, the largest is given. An NQR line leaves out the hyperfine field of that order, which would split it.", "The remaining notes are on the crystal's structure and ground state.", "In our tests on oxides, the gap in r²SCAN with a U missed measured ones by 0.5 eV on average, and was about as often too wide as too narrow.", "r²SCAN+U can choose the wrong magnetic order, or give one to a crystal that really has none."], "structure": {"cell": {"a": 3.635, "b": 13.737, "c": 9.34}, "sites": [["Cs", "4c", 0, 0.29, 0.25], ["Gd", "4a", 0, 0, 0], ["Mn", "4c", 0, 0.567, 0.25], ["O", "4c", 0, 0.9802, 0.25], ["O", "8f", 0, 0.3978, 0.5469]], "relaxed_in": "r²SCAN+U (U = 1.7 eV on Mn)", "starting_structure": "a calculated one from the Open Quantum Materials Database"}, "values": {"sites": {"Cs": {"Vzz_1e21_V_per_m2": 12.3, "asymmetry": 0.33, "isotope": "133Cs", "quadrupole_coupling_size_MHz": 1.02, "highest_NQR_line_MHz": 0.216}, "Gd": {"Vzz_1e21_V_per_m2": 19.7, "asymmetry": 0.54, "isotope": "155Gd", "quadrupole_coupling_size_MHz": 604, "highest_NQR_line_MHz": 317}, "Mn": {"Vzz_1e21_V_per_m2": -12.1, "asymmetry": 0.45, "Vzz_axis": "along c", "isotope": "55Mn", "quadrupole_coupling_size_MHz": 96.2, "highest_NQR_line_MHz": 27.8}, "O1": {"Vzz_1e21_V_per_m2": -3.09, "asymmetry": 0.68, "isotope": "17O", "quadrupole_coupling_size_MHz": 1.91, "highest_NQR_line_MHz": 0.533}, "O2": {"Vzz_1e21_V_per_m2": 2.96, "asymmetry": 0.01, "isotope": "17O", "quadrupole_coupling_size_MHz": 1.83, "highest_NQR_line_MHz": 0.55}}}, "ground_state": {"method": "r²SCAN+U", "program": "dft", "energy_above_hull_meV_per_atom": 54, "magnetic_order": "antiferromagnetic"}, "notes_on_the_results": {"notes": ["By Löwdin's projections, Mn's d orbitals hold 5.26 electrons, and dxy + dx²−y² − (dxz + dyz)/2 − dz² is −0.06, with z along the axis of Vzz. These counts move charge from anions to cations, so they compare only between sites with like neighbours, and to about 0.03 electron. A positive imbalance makes Vzz more positive, but uneven p orbitals, which aren't counted, often outweigh it."]}, "run_times": {"this_property": ["r²SCAN+U single point with electric field gradients (24 atoms, 80 k-points, spin-polarised): 68 s on 16 vCPUs (Intel Xeon).", "r²SCAN+U single point (24 atoms, 80 k-points, spin-polarised): 2.2 min on 16 vCPUs (Intel Xeon).", "Together these used 53 vCPU-minutes."]}}